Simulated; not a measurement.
{"formula": "Sr3NiRhO6", "space_group": "R-3c", "property": "effective masses", "method": {"name": "HSE06 without spin–orbit coupling or phonons, as the bare bands' conductivity masses, averaged over each edge's carriers at 300 K", "program": "dft", "known_error": "We have no test on magnets or on bands so narrow, and in our tests on 15 crystals without moments and with gaps over 1 eV, HSE06's electron masses were typically 10% from the measured ones, while holes' are less sure."}, "notes": ["Coordinates of k are in the reciprocal axes of the conventional cell.", "The remaining notes are on the crystal's structure and ground state.", "r²SCAN+U can choose the wrong magnetic order, or give one to a crystal that really has none."], "caution": "Some of these results are doubtful; see the notes after them.", "structure": {"cell": {"a": 9.593, "c": 11.057}, "sites": [["Sr", "18e", 0.3657, 0, 0.25], ["Ni", "6a", 0, 0, 0.25], ["Rh", "6b", 0, 0, 0], ["O", "36f", 0.0259, 0.174, 0.3863]], "relaxed_in": "r²SCAN+U (U = 2.4 eV on Ni)", "starting_structure": "a calculated one from the Materials Project"}, "values": {"electron_mass_mₑ": 8.7, "electron_mass_in_the_lightest_direction_mₑ": 6.3, "electron_mass_in_the_heaviest_direction_mₑ": 11, "electron_density_of_states_mass_mₑ": 6.3, "effective_density_of_conduction_states_at_300_K_per_cm3": 4e+20, "hole_mass_mₑ": 2.3, "hole_mass_in_the_lightest_direction_mₑ": 1.5, "hole_mass_in_the_heaviest_direction_mₑ": 3.2, "hole_density_of_states_mass_mₑ": 1.4, "effective_density_of_valence_states_at_300_K_per_cm3": 4.2e+19}, "ground_state": {"method": "r²SCAN+U", "program": "dft", "energy_above_hull_meV_per_atom": 3, "magnetic_order": "ferrimagnetic"}, "notes_on_the_results": {"notes": ["Electrons at 300 K, from the DFT code's levels in HSE06, without spin–orbit coupling, which isn't set up here for magnets. The sums are on a k-mesh of 1,280 points, which is filled where there are carriers. HSE06's levels were found at 527 distinct points, and give a gap of 1.41 eV. The electrons lie in two valleys near k = (0.29, 0, 0.77).", "Over all their valleys, the conductivity mass is 10.8 mₑ in the ab plane and 6.28 along c, with a harmonic mean of 8.72. The density-of-states mass is 6.33 mₑ, and so the complexity factor is 0.6, which is that mass over the conductivity mass's harmonic mean in all three directions, both unrounded, to the power 3/2. Somewhere among the calculated states within 0.1 eV of the edge, the band meets the next of its spin.", "The electrons' edge is of the majority spin. The density-of-states mass is that of one band with both spins which would hold as many carriers. The masses are averaged over any magnetic domains, with the moments held in their order, which a real crystal may have lost at 300 K.", "Holes at 300 K, from the DFT code's levels in HSE06, without spin–orbit coupling, which isn't set up here for magnets. The sums are on a k-mesh of 960 points, which is filled where there are carriers. HSE06's levels were found at 211 distinct points, and give a gap of 1.42 eV. The holes lie in one valley at the zone-boundary point k = (0.5, 0.5, 0).", "Over all their valleys, the conductivity mass is 3.20 mₑ in the ab plane and 1.47 along c, with a harmonic mean of 2.30. The density-of-states mass is 1.42 mₑ, and so the complexity factor is 0.5, which is that mass over the conductivity mass's harmonic mean in all three directions, both unrounded, to the power 3/2. Among the calculated states within 0.1 eV of the edge, the next band of its spin lies at least 0.25 eV lower at the same wavevector.", "The holes' edge is of the majority spin. The density-of-states mass is that of one band with both spins which would hold as many carriers. The masses are averaged over any magnetic domains, with the moments held in their order, which a real crystal may have lost at 300 K.", "HSE06 can hold up moments and open a false gap in a compound of a 4d or 5d metal that is really a metal, as many ruthenates and molybdates are.", "Real carriers in bands so narrow often hop as small polarons, which are left out.", "The remaining notes are on the crystal's structure and ground state.", "A distortion to a lower symmetry strains the crystal by up to 0.8% and shifts atoms by up to 0.04 Å, which is averaged out in the structure that is given.", "The crystal has moments on Rh, which has no U, and in our tests on such compounds so narrow a gap in r²SCAN+U was typically a seventh of HSE06's.", "The ground state leaves out spin–orbit coupling, which is strong on Rh, and can change or remove the moments, and with them the order and any gap."]}, "run_times": {"this_property": ["HSE06 single point with band energies, 81 runs (22 atoms, 30 k-points, spin-polarised): from 74 s to 4.2 min (both of those: bands at 10 k-points) on 16 vCPUs, summing to 2.4 h."]}}